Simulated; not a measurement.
{"material": "monolayer GaTe on Au(111)", "family": "contacts to monolayer semiconductors", "design": {"channel": "GaTe", "contact": "Au", "face": null}, "system": "monolayer GaTe on Au(111)", "channel": "GaTe", "contact": "Au", "contact_structure": "fcc", "contact_face": "(111)", "method": "One unstrained sheet on a slab of the contact, relaxed in r²SCAN+rVV10 by our DFT code, with 0.1 eV of Gaussian smearing, from a structure that the learned potential PET-MAD had chosen and relaxed. The free sheet's HSE06 band edges, with spin–orbit shifts from r²SCAN in VASP, are placed by the electrostatic potential at the sheet's innermost atoms. The values are the cells' weighted mean.", "check_against_measurements": {"summary": "Against published spectra of 18 monolayers on clean conductors (such as those of Bruix et al.), hole barriers were 0.20 eV off (root mean square, and 0.64 at worst), and the change from one channel to another 0.13 eV off, while three monolayer transistors' electron barriers (Xing et al. and Liu et al.) were 0.16 to 0.63 eV under the calculated ones. The change from one contact to another is much less sure: in those spectra it was 0.23 eV off, no better than predicting no change (0.20), and in devices, mostly of thicker flakes that were calculated as one sheet, it was 0.34 eV off against 0.42, a gain that rests on one laboratory's series, with only 5 of 14 large calculated changes measured at half their size or more. One more measured contact gave no result, as its relaxation didn't settle. A later comparison, with one spectrum each of MoSSe, WSSe, PtTe₂, phosphorene, arsenene and PbI₂ (such as that of Sakano et al.), was worse: their hole barriers were 0.38 eV off (0.73 for phosphorene), and a change of channel 0.41 eV, against 0.73 for predicting none. Beyond those, only the dichalcogenides of Mo and W, PtSe₂, InSe and GaSe were compared. The other properties, the metallic compounds and most of the other contacts weren't.", "properties": {"electron barrier": {"bar": "missed, with an error of 0.23 eV in a change of contact in spectra, against 0.20 for predicting no change, though it met the bar in devices and, over all the spectra, for a change of channel", "least_change_taken_as_resolved": "0.45 eV"}, "hole barrier": {"bar": "missed, with an error of 0.23 eV in a change of contact in spectra, against 0.20 for predicting no change, though it met the bar in devices and, over all the spectra, for a change of channel", "least_change_taken_as_resolved": "0.45 eV"}}, "failed": {"a barrier's change between two contacts, against spectra": "an error in a change of 0.23 eV, against a bar of 0.40 and 0.20 for predicting no change, though it beat that against devices"}}, "limits": "This is an ideal, clean and static contact to an undoped sheet, unlike a metal that is evaporated straight onto one. The free sheet's edges are moved rigidly, which leaves out the contact's screening of the gap and the mixing of their states. Barriers read from transistors can be far lower. Only pure Fe, Co and Ni have spin, and no charge density wave is looked for, though a contact's free top layer can relax into one. The sheet can shift one thin slab's work function by up to about 0.3 eV.", "caution": "Some of these results are doubtful; see the notes after them.", "definitions": "The electron barrier is the sheet's conduction edge less the Fermi level, and the hole barrier the Fermi level less its valence edge. The spacing is between the two facing planes of atoms. The work of separation parts the two without letting either relax.", "free_sheet": {"structure": "GaSe type", "lattice_A": [4.064, 4.064], "ionisation_energy_eV": 5.626, "electron_affinity_eV": 3.504}, "values": {"electron_barrier_eV": 0.644, "hole_barrier_eV": 1.478, "work_function_of_slab_underside_eV": 5.117, "vacuum_level_change_on_adding_sheet_eV": -0.963, "rigid_work_of_separation_J_per_m2": 0.641, "spacing_between_outer_planes_A": 2.777}, "cells": [{"contact_thickness": "4 planes", "contact_strains": [0.0286, 0.0286], "area_A2": 100.12, "weight": 0.5, "values": {"electron_barrier_eV": 0.622, "hole_barrier_eV": 1.501, "work_function_of_slab_underside_eV": 5.109, "vacuum_level_change_on_adding_sheet_eV": -0.97, "rigid_work_of_separation_J_per_m2": 0.622, "spacing_between_outer_planes_A": 2.753}, "largest_force_eV_per_A": 0.016, "structure_from_learned_potential": {"cell_A": [[-2.032, 10.558, 0.0], [-8.128, -7.039, 0.0], [0.0, 0.0, 28.774]], "symbols": ["Ga", "Ga", "Te", "Te", "Ga", "Ga", "Te", "Te", "Ga", "Ga", "Te", "Te", "Ga", "Ga", "Te", "Te", "Ga", "Ga", "Te", "Te", "Ga", "Ga", "Te", "Te", "Ga", "Ga", "Te", "Te", "Au", "Au", "Au", "Au", "Au", "Au", "Au", "Au", "Au", "Au", "Au", "Au", "Au", "Au", "Au", "Au", "Au", "Au", "Au", "Au", "Au", "Au", "Au", "Au", "Au", "Au", "Au", "Au", "Au", "Au", "Au", "Au", "Au", "Au", "Au", "Au", "Au", "Au", "Au", "Au", "Au", "Au", "Au", "Au", "Au", "Au", "Au", "Au", "Au", "Au", "Au", "Au"], "positions_A": [[-10.466, 0.239, 20.474], [-10.462, 0.224, 18.025], [-10.482, 2.577, 21.766], [-10.449, 2.602, 16.765], [-12.501, 3.762, 20.478], [-12.497, 3.754, 18.04], [-12.506, 6.103, 21.764], [-12.475, 6.104, 16.757], [-8.435, 3.753, 20.53], [-8.436, 3.732, 18.111], [-8.431, 6.113, 21.774], [-8.431, 6.094, 16.876], [-10.474, 7.29, 20.516], [-10.487, 7.292, 18.091], [-10.466, 9.643, 21.767], [-10.456, 9.599, 16.726], [-4.369, 3.762, 20.476], [-4.373, 3.765, 18.036], [-4.358, 6.099, 21.765], [-4.385, 6.097, 16.729], [-6.39, 7.284, 20.51], [-6.368, 7.283, 18.084], [-6.403, 9.635, 21.763], [-6.4, 9.6, 16.743], [-8.434, 10.796, 20.472], [-8.44, 10.772, 18.032], [-8.42, 13.135, 21.763], [-8.455, 13.149, 16.771], [0.011, 0.012, 13.993], [-1.234, 2.705, 13.986], [-2.963, 0.272, 13.941], [-4.693, -2.163, 13.97], [-6.4, -4.599, 14.021], [-2.493, 5.412, 13.962], [-4.214, 2.979, 13.945], [-5.937, 0.551, 13.939], [-7.646, -1.901, 13.978], [-3.749, 8.127, 13.963], [-5.474, 5.691, 13.981], [-7.184, 3.264, 13.986], [-8.907, 0.822, 13.961], [-8.753, 2.527, 11.653], [-7.971, -5.324, 11.653], [-1.563, -0.722, 11.653], [-5.314, 7.4, 11.653], [-7.034, 4.963, 11.653], [-1.094, 4.422, 11.653], [-2.813, 1.985, 11.653], [-4.533, -0.451, 11.653], [-6.252, -2.888, 11.653], [-2.344, 7.129, 11.653], [-4.064, 4.692, 11.653], [-5.783, 2.256, 11.653], [-7.502, -0.18, 11.653], [-7.346, 1.534, 9.345], [-8.597, 4.241, 9.345], [-2.188, 8.844, 9.345], [-3.908, 6.407, 9.345], [-5.627, 3.971, 9.345], [-7.815, -3.61, 9.345], [-1.407, 0.993, 9.345], [-3.126, -1.444, 9.345], [-4.845, -3.88, 9.345], [-9.066, -0.902, 9.345], [-2.657, 3.7, 9.345], [-4.376, 1.263, 9.345], [-6.096, -1.173, 9.345], [-5.94, 0.541, 7.0], [-7.19, 3.249, 7.0], [-8.909, 0.812, 7.0], [-2.501, 5.414, 7.0], [-4.22, 2.978, 7.0], [-6.408, -4.602, 7.0], [-2.032, 10.558, 7.0], [-3.751, 8.122, 7.0], [-5.471, 5.685, 7.0], [-7.659, -1.895, 7.0], [-1.25, 2.707, 7.0], [-2.97, 0.271, 7.0], [-4.689, -2.166, 7.0]]}, "structure_after_dft": {"cell_A": [[-2.032, 10.558, 0.0], [-8.128, -7.039, 0.0], [0.0, 0.0, 28.774]], "symbols": ["Ga", "Ga", "Te", "Te", "Ga", "Ga", "Te", "Te", "Ga", "Ga", "Te", "Te", "Ga", "Ga", "Te", "Te", "Ga", "Ga", "Te", "Te", "Ga", "Ga", "Te", "Te", "Ga", "Ga", "Te", "Te", "Au", "Au", "Au", "Au", "Au", "Au", "Au", "Au", "Au", "Au", "Au", "Au", "Au", "Au", "Au", "Au", "Au", "Au", "Au", "Au", "Au", "Au", "Au", "Au", "Au", "Au", "Au", "Au", "Au", "Au", "Au", "Au", "Au", "Au", "Au", "Au", "Au", "Au", "Au", "Au", "Au", "Au", "Au", "Au", "Au", "Au", "Au", "Au", "Au", "Au", "Au", "Au"], "positions_A": [[-10.466, 0.236, 20.41], [-10.464, 0.227, 17.963], [-10.48, 2.575, 21.691], [-10.454, 2.604, 16.706], [-12.5, 3.759, 20.417], [-12.494, 3.757, 17.979], [-12.504, 6.101, 21.687], [-12.484, 6.108, 16.7], [-8.438, 3.756, 20.461], [-8.436, 3.74, 18.037], [-8.432, 6.108, 21.71], [-8.434, 6.096, 16.788], [-10.465, 7.281, 20.448], [-10.482, 7.29, 18.018], [-10.466, 9.635, 21.687], [-10.456, 9.603, 16.668], [-4.37, 3.757, 20.415], [-4.374, 3.772, 17.976], [-4.36, 6.098, 21.688], [-4.389, 6.1, 16.672], [-6.397, 7.274, 20.443], [-6.379, 7.283, 18.012], [-6.404, 9.629, 21.684], [-6.399, 9.607, 16.682], [-8.434, 10.793, 20.408], [-8.44, 10.777, 17.967], [-8.425, 13.132, 21.686], [-8.454, 13.15, 16.711], [-0.012, 0.028, 13.971], [-1.232, 2.727, 13.968], [-2.969, 0.278, 13.927], [-4.679, -2.187, 13.961], [-6.404, -4.604, 13.983], [-2.492, 5.416, 13.932], [-4.221, 2.976, 13.929], [-5.941, 0.544, 13.921], [-7.628, -1.9, 13.964], [-3.755, 8.118, 13.935], [-5.488, 5.66, 13.965], [-7.214, 3.249, 13.969], [-8.921, 0.824, 13.939], [-8.753, 2.527, 11.657], [-7.971, -5.324, 11.657], [-1.563, -0.722, 11.657], [-5.314, 7.4, 11.657], [-7.034, 4.963, 11.657], [-1.094, 4.422, 11.657], [-2.813, 1.985, 11.657], [-4.533, -0.451, 11.657], [-6.252, -2.888, 11.657], [-2.344, 7.129, 11.657], [-4.064, 4.692, 11.657], [-5.783, 2.256, 11.657], [-7.502, -0.18, 11.657], [-7.346, 1.534, 9.392], [-8.597, 4.241, 9.392], [-2.188, 8.844, 9.392], [-3.908, 6.407, 9.392], [-5.627, 3.971, 9.392], [-7.815, -3.61, 9.392], [-1.407, 0.993, 9.392], [-3.126, -1.444, 9.392], [-4.845, -3.88, 9.392], [-9.066, -0.902, 9.392], [-2.657, 3.7, 9.392], [-4.376, 1.263, 9.392], [-6.096, -1.173, 9.392], [-5.94, 0.541, 7.101], [-7.19, 3.249, 7.101], [-8.909, 0.812, 7.101], [-2.501, 5.414, 7.101], [-4.22, 2.978, 7.101], [-6.408, -4.602, 7.101], [-2.032, 10.558, 7.101], [-3.751, 8.122, 7.101], [-5.471, 5.685, 7.101], [-7.659, -1.895, 7.101], [-1.25, 2.707, 7.101], [-2.97, 0.271, 7.101], [-4.689, -2.166, 7.101]]}}, {"contact_thickness": "5 planes", "contact_strains": [0.0286, 0.0286], "area_A2": 100.12, "weight": 0.5, "values": {"electron_barrier_eV": 0.667, "hole_barrier_eV": 1.456, "work_function_of_slab_underside_eV": 5.125, "vacuum_level_change_on_adding_sheet_eV": -0.957, "rigid_work_of_separation_J_per_m2": 0.661, "spacing_between_outer_planes_A": 2.801}, "largest_force_eV_per_A": 0.01, "structure_from_learned_potential": {"cell_A": [[-2.032, 10.558, 0.0], [-8.128, -7.039, 0.0], [0.0, 0.0, 31.102]], "symbols": ["Ga", "Ga", "Te", "Te", "Ga", "Ga", "Te", "Te", "Ga", "Ga", "Te", "Te", "Ga", "Ga", "Te", "Te", "Ga", "Ga", "Te", "Te", "Ga", "Ga", "Te", "Te", "Ga", "Ga", "Te", "Te", "Au", "Au", "Au", "Au", "Au", "Au", "Au", "Au", "Au", "Au", "Au", "Au", "Au", "Au", "Au", "Au", "Au", "Au", "Au", "Au", "Au", "Au", "Au", "Au", "Au", "Au", "Au", "Au", "Au", "Au", "Au", "Au", "Au", "Au", "Au", "Au", "Au", "Au", "Au", "Au", "Au", "Au", "Au", "Au", "Au", "Au", "Au", "Au", "Au", "Au", "Au", "Au", "Au", "Au", "Au", "Au", "Au", "Au", "Au", "Au", "Au", "Au", "Au", "Au", "Au"], "positions_A": [[-10.466, 0.244, 22.802], [-10.462, 0.23, 20.354], [-10.481, 2.583, 24.094], [-10.45, 2.608, 19.094], [-12.501, 3.767, 22.807], [-12.497, 3.76, 20.369], [-12.506, 6.108, 24.092], [-12.476, 6.11, 19.085], [-8.435, 3.759, 22.857], [-8.436, 3.739, 20.437], [-8.432, 6.118, 24.102], [-8.431, 6.1, 19.2], [-10.473, 7.294, 22.843], [-10.486, 7.297, 20.418], [-10.466, 9.647, 24.095], [-10.456, 9.605, 19.055], [-4.369, 3.767, 22.805], [-4.372, 3.771, 20.364], [-4.358, 6.105, 24.093], [-4.385, 6.103, 19.058], [-6.391, 7.289, 22.838], [-6.369, 7.288, 20.411], [-6.403, 9.64, 24.091], [-6.4, 9.606, 19.072], [-8.435, 10.802, 22.801], [-8.44, 10.779, 20.361], [-8.42, 13.141, 24.092], [-8.455, 13.155, 19.099], [0.011, 0.011, 16.317], [-1.234, 2.704, 16.31], [-2.962, 0.272, 16.263], [-4.693, -2.163, 16.293], [-6.4, -4.6, 16.343], [-2.493, 5.412, 16.286], [-4.215, 2.979, 16.267], [-5.937, 0.55, 16.262], [-7.647, -1.902, 16.301], [-3.749, 8.126, 16.286], [-5.474, 5.69, 16.304], [-7.184, 3.262, 16.309], [-8.907, 0.821, 16.284], [-8.753, 2.527, 13.972], [-7.971, -5.324, 13.972], [-1.563, -0.722, 13.972], [-5.314, 7.4, 13.972], [-7.034, 4.963, 13.972], [-1.094, 4.422, 13.972], [-2.813, 1.985, 13.972], [-4.533, -0.451, 13.972], [-6.252, -2.888, 13.972], [-2.344, 7.129, 13.972], [-4.064, 4.692, 13.972], [-5.783, 2.256, 13.972], [-7.502, -0.18, 13.972], [-7.346, 1.534, 11.659], [-8.597, 4.241, 11.659], [-2.188, 8.844, 11.659], [-3.908, 6.407, 11.659], [-5.627, 3.971, 11.659], [-7.815, -3.61, 11.659], [-1.407, 0.993, 11.659], [-3.126, -1.444, 11.659], [-4.845, -3.88, 11.659], [-9.066, -0.902, 11.659], [-2.657, 3.7, 11.659], [-4.376, 1.263, 11.659], [-6.096, -1.173, 11.659], [-5.94, 0.541, 9.345], [-7.19, 3.249, 9.345], [-8.909, 0.812, 9.345], [-2.501, 5.414, 9.345], [-4.22, 2.978, 9.345], [-6.408, -4.602, 9.345], [-2.032, 10.558, 9.345], [-3.751, 8.122, 9.345], [-5.471, 5.685, 9.345], [-7.659, -1.895, 9.345], [-1.25, 2.707, 9.345], [-2.97, 0.271, 9.345], [-4.689, -2.166, 9.345], [-4.533, -0.451, 7.0], [-5.783, 2.256, 7.0], [-7.502, -0.18, 7.0], [-1.094, 4.422, 7.0], [-2.813, 1.985, 7.0], [-7.034, 4.963, 7.0], [-8.753, 2.527, 7.0], [-2.344, 7.129, 7.0], [-4.064, 4.692, 7.0], [-6.252, -2.888, 7.0], [-7.971, -5.324, 7.0], [-1.563, -0.722, 7.0], [-5.314, 7.4, 7.0]]}, "structure_after_dft": {"cell_A": [[-2.032, 10.558, 0.0], [-8.128, -7.039, 0.0], [0.0, 0.0, 31.102]], "symbols": ["Ga", "Ga", "Te", "Te", "Ga", "Ga", "Te", "Te", "Ga", "Ga", "Te", "Te", "Ga", "Ga", "Te", "Te", "Ga", "Ga", "Te", "Te", "Ga", "Ga", "Te", "Te", "Ga", "Ga", "Te", "Te", "Au", "Au", "Au", "Au", "Au", "Au", "Au", "Au", "Au", "Au", "Au", "Au", "Au", "Au", "Au", "Au", "Au", "Au", "Au", "Au", "Au", "Au", "Au", "Au", "Au", "Au", "Au", "Au", "Au", "Au", "Au", "Au", "Au", "Au", "Au", "Au", "Au", "Au", "Au", "Au", "Au", "Au", "Au", "Au", "Au", "Au", "Au", "Au", "Au", "Au", "Au", "Au", "Au", "Au", "Au", "Au", "Au", "Au", "Au", "Au", "Au", "Au", "Au", "Au", "Au"], "positions_A": [[-10.466, 0.243, 22.749], [-10.464, 0.236, 20.303], [-10.478, 2.582, 24.028], [-10.454, 2.613, 19.047], [-12.5, 3.765, 22.758], [-12.495, 3.765, 20.321], [-12.504, 6.108, 24.027], [-12.484, 6.114, 19.041], [-8.437, 3.763, 22.797], [-8.435, 3.752, 20.372], [-8.433, 6.113, 24.048], [-8.435, 6.104, 19.116], [-10.465, 7.285, 22.786], [-10.48, 7.292, 20.356], [-10.467, 9.64, 24.024], [-10.455, 9.61, 19.016], [-4.371, 3.762, 22.756], [-4.375, 3.775, 20.318], [-4.362, 6.105, 24.024], [-4.392, 6.107, 19.02], [-6.4, 7.281, 22.781], [-6.385, 7.29, 20.351], [-6.404, 9.635, 24.024], [-6.4, 9.616, 19.026], [-8.434, 10.8, 22.75], [-8.439, 10.788, 20.311], [-8.427, 13.14, 24.027], [-8.454, 13.159, 19.05], [-0.006, 0.016, 16.269], [-1.237, 2.717, 16.264], [-2.967, 0.273, 16.219], [-4.686, -2.179, 16.254], [-6.406, -4.604, 16.282], [-2.494, 5.415, 16.222], [-4.219, 2.977, 16.221], [-5.942, 0.545, 16.213], [-7.641, -1.898, 16.257], [-3.754, 8.118, 16.224], [-5.48, 5.669, 16.259], [-7.203, 3.25, 16.267], [-8.918, 0.822, 16.229], [-8.753, 2.527, 13.945], [-7.971, -5.324, 13.945], [-1.563, -0.722, 13.945], [-5.314, 7.4, 13.945], [-7.034, 4.963, 13.945], [-1.094, 4.422, 13.945], [-2.813, 1.985, 13.945], [-4.533, -0.451, 13.945], [-6.252, -2.888, 13.945], [-2.344, 7.129, 13.945], [-4.064, 4.692, 13.945], [-5.783, 2.256, 13.945], [-7.502, -0.18, 13.945], [-7.346, 1.534, 11.673], [-8.597, 4.241, 11.673], [-2.188, 8.844, 11.673], [-3.908, 6.407, 11.673], [-5.627, 3.971, 11.673], [-7.815, -3.61, 11.673], [-1.407, 0.993, 11.673], [-3.126, -1.444, 11.673], [-4.845, -3.88, 11.673], [-9.066, -0.902, 11.673], [-2.657, 3.7, 11.673], [-4.376, 1.263, 11.673], [-6.096, -1.173, 11.673], [-5.94, 0.541, 9.399], [-7.19, 3.249, 9.399], [-8.909, 0.812, 9.399], [-2.501, 5.414, 9.399], [-4.22, 2.978, 9.399], [-6.408, -4.602, 9.399], [-2.032, 10.558, 9.399], [-3.751, 8.122, 9.399], [-5.471, 5.685, 9.399], [-7.659, -1.895, 9.399], [-1.25, 2.707, 9.399], [-2.97, 0.271, 9.399], [-4.689, -2.166, 9.399], [-4.533, -0.451, 7.104], [-5.783, 2.256, 7.104], [-7.502, -0.18, 7.104], [-1.094, 4.422, 7.104], [-2.813, 1.985, 7.104], [-7.034, 4.963, 7.104], [-8.753, 2.527, 7.104], [-2.344, 7.129, 7.104], [-4.064, 4.692, 7.104], [-6.252, -2.888, 7.104], [-7.971, -5.324, 7.104], [-1.563, -0.722, 7.104], [-5.314, 7.4, 7.104]]}}], "notes_on_the_results": {"notes": ["some of the sheet's atoms lie about a bond's length from the contact's, so mixed states may lie in its gap"]}, "run_times": ["starting structure from the learned potential PET-MAD, 2 runs (80 to 93 atoms): 25 to 26 s each on 16 vCPUs (AMD EPYC).", "r²SCAN+rVV10 relaxation in our DFT code, 2 runs (80 to 93 atoms): 571 to 1,318 s each on 16 vCPUs (AMD EPYC, Intel Xeon).", "r²SCAN+rVV10 single point in our DFT code, 2 runs (80 to 93 atoms): 162 to 237 s each on 60 vCPUs (AMD EPYC).", "r²SCAN+rVV10 single points on the whole and its two parts in our DFT code, 2 runs (80 to 93 atoms): 233 to 267 s each on 16 vCPUs (AMD EPYC)."]}